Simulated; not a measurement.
{"formula": "LuCoC2", "space_group": "Amm2", "property": "relaxed structure and ground state", "method": {"name": "revPBE+D3", "program": "dft", "in_general": "The crystal is relaxed with density functional theory in a plane-wave PAW code, using revPBE+D3, with spin. That is revPBE, a GGA functional, with the D3(BJ) correction for dispersion forces. DFT starts from a learned potential's guess (PET-MAD or PET-OMat) where that lies near the starting structure, and from the starting structure too where the guess goes far. A few collinear magnetic orders are tried wherever a moment survives, and the relaxation keeps the starting symmetry unless such an order lowers it. All this is at 0 K, for perfectly ordered crystals, without zero-point energy, spin–orbit coupling or a Hubbard U."}, "structure": {"cell": {"a": 3.374, "b": 4.452, "c": 5.906}, "sites": [["Lu", "2a", 0, 0, 0], ["Co", "2b", 0.5, 0, 0.3831], ["C", "4e", 0.5, 0.155, 0.6934]], "relaxed_in": "revPBE+D3", "starting_structure": "a calculated one from the Materials Project", "before_relaxation": {"space_group": "Amm2", "cell": {"a": 3.413, "b": 4.445, "c": 5.909}, "sites": [["Lu", "2a", 0, 0, 0], ["Co", "2b", 0.5, 0, 0.3832], ["C", "4e", 0.5, 0.1548, 0.6931]]}}, "values": {"volume_Å3_per_atom": 11.09, "density_g_per_cm3": 9.66, "formation_energy_eV_per_atom": -0.361, "band_gap_eV": 0.0, "magnetic_order": "none"}, "notes_on_the_results": {"notes": ["Relaxed LuCoC₂: space group Amm2, 4 atoms in the primitive cell, 11.09 Å³ per atom, 9.66 g/cm³", "Neighbours: Lu has 8 C (4 at 2.55 and 4 at 2.57 Å), 6 Co (2 at 2.82 and 4 at 2.88 Å) and 2 Lu at 3.37 Å. Co has 4 C (2 at 1.90 and 2 at 1.96 Å) and 6 Lu (2 at 2.82 and 4 at 2.88 Å). C has 1 C at 1.38 Å, 2 Co at 1.90 and 1.96 Å and 4 Lu (2 at 2.55 and 2 at 2.57 Å). The shortest Co–Co distance is 3.37 Å.", "Formation energy: −0.361 eV per atom, from hcp Lu (space group P6_3/mmc), ferromagnetic hcp Co (space group P6_3/mmc) and graphite (space group P6_3/mmc).", "Magnetism: no moments. No lower state came from starting with parallel or opposed spins.", "Band gap (revPBE+D3): none, so it is a metal. The density of states at the Fermi level, averaged over about 0.1 eV, is 0.40 per eV per atom."]}, "run_times": {"this_calculation": ["revPBE+D3 single point, 12 runs: from 4 s (4 atoms, 672 k-points, light settings) to 12 s (8 atoms, 384 k-points, spin-polarised, light settings) on 4 vCPUs (AMD EPYC), summing to 79 s.", "revPBE+D3 relaxation (4 atoms, 900 k-points, 5 steps): 8 s on 4 vCPUs (AMD EPYC).", "revPBE+D3 relaxation (4 atoms, 4,500 k-points, 5 steps): 13 s on 16 vCPUs (AMD EPYC).", "revPBE+D3 single point with band energies (4 atoms, 972 k-points, bands at 726 k-points): 15 s on 4 vCPUs (AMD EPYC).", "s-dftd3, D3 dispersion energies at several volumes (4 atoms): 1 s on 4 vCPUs (AMD EPYC).", "Together these used 10 vCPU-minutes."]}}